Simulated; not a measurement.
{"formula": "CaZrNi2As2", "space_group": "P6_3/mmc", "property": "Bader charges", "method": {"name": "r²SCAN, with Bader's analysis of the density", "program": "our DFT code", "known_error": "In our tests on over 100 crystals, our DFT code's and VASP's mean charges of an element differed by 0.01 e in the median, and by about 0.3 e at most, in perchlorates, where our DFT code's match a calculation with all the electrons."}, "notes": ["A Bader charge is not an oxidation state: in a salt it's usually smaller, and in an alloy it also counts how the atoms share the space.", "Our own script averages the atoms' charges, and gives any maximum of the density on a bond between two like atoms of a non-metal or metalloid to those atoms.", "Electrons between the atoms, as in an electride, count as an atom's unless the density has a maximum there."], "values": {"mean_charges_e": {"Ca": 1.42, "Zr": 1.71, "Ni": -0.48, "As": -1.09}, "mean_basin_volumes_Å3": {"Ca": 13.7, "Zr": 13.8, "Ni": 15.9, "As": 23.0}}, "structure": {"cell": {"a": 3.962, "c": 15.479}, "sites": [["Ca", "2b", 0, 0, 0.25], ["Zr", "2a", 0, 0, 0], ["Ni", "4f", "1/3", "2/3", 0.1067], ["As", "4f", "1/3", "2/3", 0.6164]], "relaxed_in": "r²SCAN", "starting_structure": "a calculated one, made by putting other elements into a structure from the Materials Project or the Crystallography Open Database and relaxing it with the learned potential PET-OMat"}, "ground_state": {"method": "r²SCAN", "program": "our DFT code", "energy_above_hull_meV_per_atom": 0, "magnetic_order": "none"}, "run_times": {"this_property": ["Our DFT code, r²SCAN single point with Bader charges (12 atoms, 588 k-points): 39 s on 4 vCPUs (AMD EPYC)."]}}